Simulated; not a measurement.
{"material": "3 layers of MoSe₂, stacked as AbA BcB CaC", "series": ["3 layers of MoSe₂: the stacking changes", "MoSe₂ in rhombohedral (ABC) stacking: the number of layers changes"], "method": "Plane-wave PAW DFT in VASP, with static nuclei and a dipole correction, for a free-standing stack. It's relaxed in r²SCAN+rVV10 at 380 eV and 12×12 k-points, and again in each of rev-vdW-DF2, optB86b-vdW and LDA, on that method's own lattice. The lattice is the lone layer's. HSE06-D3(BJ) gives single points on the r²SCAN+rVV10 structures, at 350 eV and 9×9 k-points. Levels are generalised Kohn–Sham ones, on the mesh and the lines of symmetry, or for HSE06 on its mesh and at the main method's edges and valleys. Spin–orbit coupling is left out unless it's named, and starts with spin were tried in r²SCAN+rVV10. Each layer's type of structure is assumed, and it may never have been made in that form. The stacking is chosen, and keeps its threefold symmetry. It needn't be the lowest. The FFT grids are set by hand, so that compared runs share them, and VASP warns wherever one is under its accurate size.", "definitions": "A stacking's letters are its planes' sites from the bottom, with capitals for the anions and a space between layers. Two layers are parallel if the sites run the same way from the first plane of each to its second. The binding energy is against the layers alone on the same lattice, per area of one interface, and a spacing is between the facing planes of atoms. The potential's step is the electrostatic potential in the vacuum above less that below, and so is positive where the dipole points up. An electron's vacuum level is that much higher below than above. The polarisation is the dipole per area, which is ε₀ times the step. The moved electrons are those that cross the middle of a gap as the layers are put together.", "known_errors": ["Against measurements, r²SCAN+rVV10's mean absolute error, as a share of their mean, is 16% for the steps of BN's and four dichalcogenides' parallel stacks of 2 to 6 layers (chiefly Wang et al., arXiv:2108.07659, and Cao et al., arXiv:2407.20303; 14 values, mostly too low; 18% in changes between like cases, with 13 of 16 the right way; mark met); 0.3% for hexagonal layers' lattice constants, against their bulk crystals' (11 values, mostly too high; 2.2% in changes between like cases, with 53 of 53 the right way; mark met); 1.6% for the distances between layers' middles, against their bulk crystals' (13 values, mostly too high; 3.4% in changes between like cases, with 67 of 67 the right way; mark met). The marks are our own, and were set beforehand.", "r²SCAN+rVV10's steps are 10% off measured ones in bilayers and 20% in thicker stacks, for BN and dichalcogenides. It puts MoS₂'s above those of WS₂, MoSe₂ and WSe₂, where the one study of all four puts it lowest.", "The LDA has no long-range dispersion. Its binding energies in an early sample of bilayers differ from r²SCAN+rVV10's by 34% (144 cases, mostly below, and 50% at worst).", "Band edges and gaps weren't checked against measurements. These methods' gaps, HSE06's included, are usually under a free layer's quasiparticle gap."], "layers": [{"layer": "MoSe₂", "structure": "trigonal prismatic (H)", "r²SCAN+rVV10": {"own_lattice_constant_A": 3.302, "strain_percent": 0.0, "size_of_its_own_step_V": 0.0}}], "each_layer_against_the_one_below": ["parallel", "parallel"], "lattice_constant_A": {"r²SCAN+rVV10": 3.302, "rev-vdW-DF2": 3.294, "optB86b-vdW": 3.291, "LDA": 3.244}, "binding_energy_meV_per_A2": {"r²SCAN+rVV10": 21.55, "LDA": 12.98}, "spacings_from_the_bottom_A": {"r²SCAN+rVV10": [3.248, 3.248], "rev-vdW-DF2": [3.157, 3.158], "optB86b-vdW": [3.17, 3.17], "LDA": [3.041, 3.041]}, "potential's_step_mV": {"r²SCAN+rVV10": -98.4, "rev-vdW-DF2": -108.9, "optB86b-vdW": -104.3, "LDA": -138.9, "HSE06-D3(BJ)": -94.5}, "methods_agree_on_its_sign": "yes", "polarisation_pC_per_m": {"r²SCAN+rVV10": -0.871, "rev-vdW-DF2": -0.964, "optB86b-vdW": -0.923, "LDA": -1.23, "HSE06-D3(BJ)": -0.837}, "rise_of_the_mean_potential_at_the_atoms_from_each_layer_to_the_next_mV": {"r²SCAN+rVV10": [-40.7, -55.6], "rev-vdW-DF2": [-43.2, -63.0], "rev-vdW-DF2 with spin–orbit coupling": [-43.4, -62.8], "optB86b-vdW": [-41.9, -59.8], "LDA": [-53.6, -81.4], "HSE06": [-38.8, -54.1]}, "electrons_moved_up_across_each_gap_1e12_per_cm2": {"r²SCAN+rVV10": [1.42, 1.57]}, "gap_eV": {"r²SCAN+rVV10": 1.199, "rev-vdW-DF2": 1.01, "rev-vdW-DF2 with spin–orbit coupling": 0.987, "optB86b-vdW": 1.036, "LDA": 0.924, "HSE06": 1.622}, "valence_and_conduction_edges_against_the_vacuum_above_eV": {"r²SCAN+rVV10": [-5.322, -4.123], "rev-vdW-DF2": [-5.318, -4.308], "rev-vdW-DF2 with spin–orbit coupling": [-5.302, -4.314], "optB86b-vdW": [-5.282, -4.246], "LDA": [-5.281, -4.357], "HSE06": [-5.523, -3.902]}, "their_places": {"r²SCAN+rVV10": ["Γ, with 15%, 58% and 27% on the layers from the bottom", "0.56 of the way from Γ to K, with 37%, 47% and 16% on the layers from the bottom"], "rev-vdW-DF2 with spin–orbit coupling": ["Γ, with 14%, 58% and 28% on the layers from the bottom", "0.56 of the way from Γ to K, with 38%, 46% and 16% on the layers from the bottom"], "HSE06": ["Γ, with 16%, 58% and 26% on the layers from the bottom", "K, with 100%, 0% and 0% on the layers from the bottom"]}, "r²SCAN+rVV10_structure": {"cell_A": [[2.8598, -1.6511, 0.0], [2.8598, 1.6511, 0.0], [0.0, 0.0, 31.0]], "fractional_positions": {"Se": "0.0000 0.0000 0.2345; 0.0000 0.0000 0.3416; 0.3333 0.3333 0.4464; 0.3333 0.3333 0.5536; 0.6667 0.6667 0.6584; 0.6667 0.6667 0.7655", "Mo": "0.3333 0.3333 0.2880; 0.6667 0.6667 0.5000; 0.0000 0.0000 0.7120"}}, "run_times": ["r²SCAN+rVV10 relaxation in VASP, 3 runs (3 atoms): 43 to 107 s each on 8 vCPUs (AMD EPYC).", "r²SCAN+rVV10 relaxation in VASP (9 atoms): 284 s on 16 vCPUs (Intel Xeon).", "r²SCAN+rVV10 single point and bands in VASP (9 atoms): 229 s on 16 vCPUs (AMD EPYC).", "rev-vdW-DF2 relaxation in VASP, 3 runs (3 to 9 atoms): 34 to 247 s each on 8 vCPUs (AMD EPYC).", "rev-vdW-DF2 single point and bands in VASP (9 atoms): 129 s on 16 vCPUs (AMD EPYC).", "rev-vdW-DF2 single point and bands with spin–orbit coupling in VASP (9 atoms): 302 s on 32 vCPUs (Intel Xeon).", "optB86b-vdW relaxation in VASP, 3 runs (3 to 9 atoms): 41 to 255 s each on 8 vCPUs (AMD EPYC, Intel Xeon).", "optB86b-vdW single point and bands in VASP (9 atoms): 96 s on 16 vCPUs (AMD EPYC).", "LDA relaxation in VASP, 3 runs (3 to 9 atoms): 23 to 134 s each on 8 vCPUs (AMD EPYC, Intel Xeon).", "LDA single point and bands in VASP (9 atoms): 83 s on 16 vCPUs (Intel Xeon).", "r²SCAN+rVV10 single points with spin in VASP (9 atoms): 508 s on 16 vCPUs (AMD EPYC).", "r²SCAN+rVV10 single points of the layers, together and alone, in VASP (9 atoms): 266 s on 16 vCPUs (AMD EPYC).", "HSE06-D3(BJ) single point in VASP (9 atoms): 1,851 s on 32 vCPUs (AMD EPYC)."]}